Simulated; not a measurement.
{"formula": "La8Ge3SbTe4", "space_group": "R-3m", "property": "electric field gradients and quadrupole couplings", "method": {"name": "r²SCAN+rVV10", "program": "dft", "known_error": "In our tests on 74 crystals, 83 quadrupole couplings of various elements lay typically 10% from the measured ones, and within 25% four times in five, though small ones can be far off."}, "notes": ["The gradients are for atoms at rest. Vzz is the tensor's principal value of largest size. A coupling is the size of eQVzz/h, for the isotope's tabulated quadrupole moment Q (Stone, IAEA, INDC(NDS)-0833, 2021). A site's number counts its element's sites in the structure's order.", "Spin–orbit coupling is left out, which can move the gradients at and beside Sb and Te. In our tests it moved some heavy elements' by next to nothing, and Bi's in Bi₂Se₃ by over half."], "caution": "Some of these results are doubtful; see the notes after them.", "structure": {"cell": {"a": 9.033, "c": 22.419}, "sites": [["La", "6c", 0, 0, 0.2416], ["La", "18h", 0.1619, 0.8381, 0.0904], ["Ge", "9d", 0.5, 0, 0.5], ["Sb", "3b", 0, 0, 0.5], ["Te", "3a", 0, 0, 0], ["Te", "9e", 0.5, 0, 0]], "relaxed_in": "r²SCAN+rVV10", "starting_structure": "a calculated one from the Alexandria database"}, "values": {"sites": {"La1": {"Vzz_1e21_V_per_m2": 0.4, "asymmetry": 0.0, "isotope": "139La", "quadrupole_coupling_size_MHz": 2.02, "highest_NQR_line_MHz": 0.432}, "La2": {"Vzz_1e21_V_per_m2": 1.06, "asymmetry": 0.6, "isotope": "139La", "quadrupole_coupling_size_MHz": 5.29, "highest_NQR_line_MHz": 1.09}, "Ge": {"Vzz_1e21_V_per_m2": 1.19, "asymmetry": 0.59, "isotope": "73Ge", "quadrupole_coupling_size_MHz": 5.63, "highest_NQR_line_MHz": 0.911}, "Sb": {"Vzz_1e21_V_per_m2": 2.34, "asymmetry": 0.0, "Vzz_axis": "along c", "isotope": "121Sb", "quadrupole_coupling_size_MHz": 30.7, "highest_NQR_line_MHz": 9.22}, "Te1": {"Vzz_1e21_V_per_m2": -0.93, "asymmetry": 0.0}, "Te2": {"Vzz_1e21_V_per_m2": -2.07, "asymmetry": 0.67}}}, "ground_state": {"method": "r²SCAN+rVV10", "program": "dft", "energy_above_hull_meV_per_atom": 0, "magnetic_order": "none"}, "notes_on_the_results": {"notes": ["By Löwdin's projections, Sb's p orbital along the axis of Vzz holds 1.31 electrons, and the two across it 1.29 each on average. These counts move charge from anions to cations, so they compare only between sites with like neighbours, and to about 0.03 electron. In our tests an imbalance of under 0.2 electron followed the gradient poorly.", "At La1, La2, Ge, Te1 and Te2, a coarser mesh of k-points may change the gradient by up to a quarter, or by 0.04 × 10²¹ V/m² where it is small."]}, "run_times": {"this_property": ["r²SCAN+rVV10 single point with electric field gradients, 2 runs (16 atoms): 22 s (6×6×6 k-mesh) and 24 s (7×7×7 k-mesh) on 16 vCPUs (AMD EPYC).", "r²SCAN+rVV10 single point (16 atoms, 432 k-points): 46 s on 16 vCPUs (AMD EPYC).", "Together these used 25 vCPU-minutes."]}}